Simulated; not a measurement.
{"series": "Guests put into the same voids of amorphous Ta₂N, in which only the guest changes", "guest": "Ag", "host": "amorphous Ta₂N", "what": "One extra Ag atom, put in turn into each cell's roomiest void and the roomiest that lies 4.5 Å or more from that, and the lowest way that was found out of the place in which it comes to rest. That can be the site of a host atom, which it has pushed away. These are single hops, often uphill or with neighbours moving too, and not a path across the film.", "method": "Plane-wave PAW DFT in our DFT code, in neutral cells at the host's own lattice, with a Gaussian smearing of 0.1 eV and no vibrational terms. r²SCAN relaxed the atoms to about 0.025 eV/Å, and ran climbing-image elastic bands to 0.06, at the one k-point (¼, ¼, ¼) and without the program's default test that a top has only one unstable direction. Its energies are single points with a search for lower electronic states, on a shifted 2×2×2 mesh, with a smooth cutoff centred on 510 eV, and are extrapolated to no smearing. PBEsol and RPBE have the same structures, scaled to the host's volume in that functional, with no relaxation or search of their own, so a very low barrier can come out negative. They start from r²SCAN's state, or for a foreign guest from V to Ni afresh, with a moment on it.", "search": "The learned potential PET-MAD-S 1.6 let the guest fall, up to six times, to any lower state that it found within 2 Å or behind a barrier under 0.3 eV. It then pulled it in up to 16 directions until it rested in a well 2 Å or more away, and relaxed up to six of those paths. r²SCAN ran up to four of the lowest. From r²SCAN's start, another learned potential then made bands to up to 32 points around the guest, and r²SCAN ran up to three of the lowest. Where r²SCAN met a lower start, both searches proposed again from there, for up to six rounds in all. r²SCAN's lowest band from the last start that moves the guest 1.8 Å or more is given, with any that ends in a well preferred. In 2 of the voids a like guest's result pointed to a much lower path or site, so its path, or its whole structure with this guest in its place, was tried too, with more rounds from any lower start. ", "definitions": "The solution energy is the cell's with the guest, less the host's and that of an atom of the guest's element. Where the host relaxed to a lower state once the guest was taken out, that state is the reference (host_settled_by_eV). The barrier is the path's top over its start, and the top over the element is the sum of those two. Any settling of the glass along the path counts in its top and end. Where the guest's resting place includes the chief moves of a still lower state, which the same cell reached once a guest was taken out in another run, that one is the reference (host_settled_in_another_run_by_eV). An element's reference is its crystal, relaxed in each functional: face-centred cubic Ag. A rate is (kT/h) exp(−barrier/kT), with that prefactor assumed, for a guest that is already at the start. It ignores the hop back, and so is no rate of diffusion. Neighbours lie within 0.45 Å of the sum of the two covalent radii. Charges and volumes are Bader's, and are null where the program warned of unstable basins at or beside the guest, and for Be, whose charges proved erratic. Moments are Hirshfeld's, and in a host that is otherwise no magnet a small one on the cell alone may be an artefact. atoms_near lists those within 3.6 Å of the guest, by their x, y and z from it in Å. band is at the one k-point, and gives each image's distance of the guest from its start in Å, and its energy in eV. Of the other bands, an unfinished one was usually stopped as too high, so its top is no saddle, and one to no well ends under 0.05 eV below its top. band's_warnings are the program's own codes. estimated_change_at_a_relaxed_volume_eV comes from the pressures and the bulk modulus, and isn't included in any value.", "lab_check": "This missed its check. It rests on three loose measurements of Cu's activation energy, with a mark of 25% on average. The last probably includes the energy of solution, and our mean top over the element is 58% under it. We found no value that we could use for amorphous Ta–N, Ta–Si–N, Ti–Si–N, W–N or a carbide. In 32 scored cases in metallic glasses the same barrier was on average 53% off, and too low in all. So these single hops' barriers and rates shouldn't be taken for those of long-range diffusion. No solution energy was checked.", "known_errors": "Sites differ, so in nitrides and carbides a case's mean solution energy has a standard error of about 0.24 eV (34% of its typical size), and its mean barrier one of 0.23 eV (18%). In other hosts those are 0.16 eV (26%) and 0.18 eV (16%). A missed path leaves a barrier too high, and a missed site leaves a solution energy too high and usually its barrier too low. A settling of the glass that no run exposed counts as binding, and leaves a solution energy too low. The later rounds of the search lowered the first round's top by over 0.1 eV in 161 of 791 voids. In 5% of hops the motion across the top is chiefly the host's, so the barrier of the guest's own step may differ. In 15 cases, a search twice as hard from another seed moved 90 solution energies by a mean of 0.24 eV (31% of their mean size): 22 down and 14 up by over 0.1 eV, and at worst by 2.0. It moved 88 barriers by a mean of 0.29 eV (22% of their mean size): 22 down and 24 up by over 0.1 eV, and at worst by 2.5. It moved those 15 cases' mean barriers by a mean of 0.16 eV (12% of their mean size). Going from the one k-point to the mesh moved 1309 barriers of voids and vacancies by a mean of 0.05 eV (5% of their mean size), and a 3×3×3 mesh then moved 16 voids' barriers by a mean of 0.02 eV (1% of their mean size). VASP's r²SCAN, on the same structures, differed from 23 barriers by a mean of 0.005 eV (0.5% of their mean size). The test of a top's order left 13 voids' barriers unchanged, 12 of them in metallic glasses. Three more, in trial cells of nitrides, gave no comparison, as the repeat found a lower start. No larger cell was tried.", "the_host": {"cells": "3 periodic cells with no surface, chosen from four or five for a low energy and no strong Bragg peak, though so small a cell can be partly ordered or demixed. Learned potentials quenched them from the melt (NEP89, under 1 GPa, at about 600 K/ps; PET-MAD-S 1.6 at about 3000 K/ps), with springs to keep hot anions from pairing. The learned PET-MAD-S 1.6 annealed each briefly and kept whichever of 460 or more local disturbances, swaps of unlike atoms among them, lowered it, and r²SCAN relaxed it to about zero stress. Such a glass can still settle further, and a deposited film can be more porous, less pure or crystalline.", "atoms_in_a_cell": {"N": 36, "Ta": 72}, "in_r²SCAN_without_spin": {"density_g_cm3": 14.87, "one_cell's_rough_bulk_modulus_GPa": 240, "states_at_the_Fermi_level_per_eV_and_atom": 0.42, "mean_Bader_charges_e": {"N": -1.76, "Ta": 0.88}}}, "over_the_voids": {"solution_energy_eV": {"count": 6, "mean": {"r²SCAN": 1.3, "PBEsol": 0.96, "RPBE": 1.27}, "r²SCAN's_range": [0.59, 2.11], "r²SCAN's_standard_error": 0.2, "methods'_agreement_beyond_0.05_eV": {"on_each_member's_sign": {"agree": 6, "disagree": 0}, "on_each_pair's_order": {"agree": 12, "disagree": 3}}}, "barrier_eV": {"count": 6, "mean": {"r²SCAN": 1.8, "PBEsol": 1.86, "RPBE": 1.68}, "r²SCAN's_range": [0.81, 2.34], "r²SCAN's_standard_error": 0.22, "methods'_agreement_beyond_0.05_eV": {"on_each_member's_sign": {"agree": 6, "disagree": 0}, "on_each_pair's_order": {"agree": 12, "disagree": 1, "too_close_to_tell": 2}}}, "top_over_the_element_eV": {"count": 6, "mean": {"r²SCAN": 3.1, "PBEsol": 2.82, "RPBE": 2.95}, "r²SCAN's_range": [1.98, 4.16], "r²SCAN's_standard_error": 0.31, "methods'_agreement_beyond_0.05_eV": {"on_each_member's_sign": {"agree": 6, "disagree": 0}, "on_each_pair's_order": {"agree": 15, "disagree": 0}}}}, "voids": [{"cell": 1, "doubts": ["Some of these results are doubtful; see the notes after them."], "solution_energy_eV": {"r²SCAN": 1.17, "PBEsol": 0.97, "RPBE": 1.19}, "barrier_eV": {"r²SCAN": 2.1, "PBEsol": 2.02, "RPBE": 1.95}, "top_over_the_element_eV": {"r²SCAN": 3.27, "PBEsol": 2.99, "RPBE": 3.14}, "end_over_start_eV": {"r²SCAN": 1.02, "PBEsol": 0.82, "RPBE": 0.97}, "log10_of_the_hop's_rate_per_s": {"100 °C": {"r²SCAN": -15.5, "PBEsol": -14.4, "RPBE": -13.5, "spread": 2.0}, "400 °C": {"r²SCAN": -2.6, "PBEsol": -2.0, "RPBE": -1.5, "spread": 1.1}}, "host_settled_in_another_run_by_eV": {"r²SCAN": 0.23}, "in_r²SCAN": {"start's_distance_from_the_void_Å": 0.6, "at_the_start": {"neighbours": {"Ta": {"count": 7, "shortest_Å": 2.74, "mean_Å": 2.84}}, "charge_e": -0.56, "volume_Å³": 19.7, "moment_μB": 0.0, "atoms_near": "N 2.46 0.09 -0.99; N -2.34 -1.03 0.91; Ta -2.07 1.42 1.09; Ta 2.34 -0.14 1.49; Ta 1.73 -1.90 -1.05; Ta -0.85 -0.94 2.49; Ta 1.10 1.34 -2.23; Ta -1.34 -2.59 -0.28; Ta -0.55 -1.36 -2.67; N -0.93 0.71 -2.83; N -1.57 2.61 -0.40; N 1.48 2.67 -0.76"}, "host_atoms_displaced_over_1_Å_at_the_start": {"N": 4, "Ta": 2}, "rise_in_the_cell's_pressure_on_insertion_GPa": 1.99, "estimated_change_at_a_relaxed_volume_eV": {"solution_energy": -0.03, "barrier": -0.02}, "at_the_top": {"neighbours": {"Ta": {"count": 7, "shortest_Å": 2.6, "mean_Å": 2.9}}, "charge_e": -0.69, "volume_Å³": 20.3, "moment_μB": 0.0, "atoms_near": "Ta -2.19 -0.56 -1.30; Ta 2.30 -1.34 0.11; Ta 1.59 2.16 -0.14; Ta -1.07 -2.21 1.15; Ta -0.91 1.22 2.32; N -1.72 1.32 -1.75; N 1.37 1.51 -2.08; N 0.90 2.24 1.95; N -2.23 1.99 1.04; N 3.11 0.59 0.25; N -0.70 -0.94 2.99; Ta 2.35 0.75 2.23; N 2.21 -1.07 -2.26; Ta -0.37 2.86 -2.05; N -2.53 -2.49 -0.45"}, "moving_most_across_the_top": "Ta, 2.6 Å from the guest", "at_the_end": {"neighbours": {"N": {"count": 2, "shortest_Å": 2.21, "mean_Å": 2.29}, "Ta": {"count": 10, "shortest_Å": 2.69, "mean_Å": 3.15}}, "charge_e": -0.32, "volume_Å³": 19.8, "moment_μB": 0.0}, "jump_Å": 3.02, "neighbours_left_behind": 5, "other_atoms_that_moved_over_1_Å": ["Ta 2.1", "N 1.6"], "band": [[0.0, 0.0], [1.0, 0.52], [1.7, 1.27], [1.8, 2.17], [1.8, 1.46], [1.9, 1.33], [1.9, 1.57], [1.9, 1.34], [2.3, 1.25], [2.9, 1.07], [3.0, 1.15]], "band's_warnings": ["neb_end_point"], "other_bands'_tops_eV": ["3.14", "3.23", "4.53 (unfinished)"], "moved_with_spin": false, "rise_in_the_cell's_pressure_from_start_to_top_GPa": 0.38}, "notes_on_the_results": {"doubts": ["The motion across the top is chiefly that of other atoms, so the barrier of the hopping atom's own step may differ."]}}, {"cell": 1, "solution_energy_eV": {"r²SCAN": 1.17, "PBEsol": 0.71, "RPBE": 1.24}, "barrier_eV": {"r²SCAN": 0.81, "PBEsol": 0.76, "RPBE": 0.76}, "top_over_the_element_eV": {"r²SCAN": 1.98, "PBEsol": 1.46, "RPBE": 2.0}, "end_over_start_eV": {"r²SCAN": 0.2, "PBEsol": 0.0, "RPBE": -0.01}, "log10_of_the_hop's_rate_per_s": {"100 °C": {"r²SCAN": 2.0, "PBEsol": 2.7, "RPBE": 2.6, "spread": 0.7}, "400 °C": {"r²SCAN": 7.1, "PBEsol": 7.5, "RPBE": 7.4, "spread": 0.4}}, "in_r²SCAN": {"start's_distance_from_the_void_Å": 2.3, "at_the_start": {"neighbours": {"Ta": {"count": 9, "shortest_Å": 2.51, "mean_Å": 2.84}}, "charge_e": -1.09, "volume_Å³": 19.6, "moment_μB": 0.0, "atoms_near": "Ta -0.39 1.00 -2.27; N -0.34 -1.72 1.96; Ta -1.70 0.22 2.06; Ta 1.28 1.16 2.08; Ta -1.60 -2.16 0.42; Ta 2.74 -0.16 -0.16; Ta 0.29 -2.15 -1.76; Ta -0.73 2.83 0.50; Ta 1.78 2.44 -1.04; Ta 1.76 -1.87 2.01; N 1.35 2.92 0.96; N 2.43 -1.83 -1.68"}, "host_atoms_displaced_over_1_Å_at_the_start": {"N": 3}, "rise_in_the_cell's_pressure_on_insertion_GPa": 1.55, "estimated_change_at_a_relaxed_volume_eV": {"solution_energy": -0.05, "barrier": 0.0}, "at_the_top": {"neighbours": {"Ta": {"count": 8, "shortest_Å": 2.44, "mean_Å": 2.84}}, "charge_e": -1.04, "volume_Å³": 20.5, "moment_μB": 0.0, "atoms_near": "Ta 1.03 1.01 -1.97; Ta -0.43 -2.37 0.94; Ta -0.57 0.09 2.54; Ta -2.07 1.90 -0.46; Ta 0.41 2.78 0.75; Ta 1.50 -2.17 -1.30; N -2.06 -1.26 1.83; N 0.96 -1.75 2.32; Ta -1.07 -0.70 -2.83; Ta 2.33 0.86 2.16"}, "moving_most_across_the_top": "the guest", "at_the_end": {"neighbours": {"Ta": {"count": 9, "shortest_Å": 2.54, "mean_Å": 2.93}}, "charge_e": -0.89, "volume_Å³": 19.8, "moment_μB": 0.0}, "jump_Å": 2.21, "neighbours_left_behind": 4, "other_atoms_that_moved_over_1_Å": ["N 1.1"], "band": [[0.0, 0.0], [0.5, 0.41], [1.2], [1.8, 0.74], [2.1, 0.64], [2.1, 0.5], [2.1, 0.44], [2.2, 0.33]], "other_bands'_tops_eV": ["0.92", "1.00", "2.82 (unfinished)", "6.80 (unfinished)"], "moved_with_spin": false, "rise_in_the_cell's_pressure_from_start_to_top_GPa": 0.04}}, {"cell": 2, "solution_energy_eV": {"r²SCAN": 2.11, "PBEsol": 1.93, "RPBE": 2.1}, "barrier_eV": {"r²SCAN": 2.05, "PBEsol": 1.97, "RPBE": 1.83}, "top_over_the_element_eV": {"r²SCAN": 4.16, "PBEsol": 3.9, "RPBE": 3.93}, "end_over_start_eV": {"r²SCAN": 1.48, "PBEsol": 1.26, "RPBE": 1.38}, "log10_of_the_hop's_rate_per_s": {"100 °C": {"r²SCAN": -14.7, "PBEsol": -13.7, "RPBE": -11.9, "spread": 2.8}, "400 °C": {"r²SCAN": -2.2, "PBEsol": -1.6, "RPBE": -0.6, "spread": 1.6}}, "in_r²SCAN": {"start's_distance_from_the_void_Å": 0.1, "at_the_start": {"neighbours": {"Ta": {"count": 9, "shortest_Å": 2.55, "mean_Å": 2.78}}, "charge_e": -1.24, "volume_Å³": 18.5, "moment_μB": 0.0, "atoms_near": "Ta 2.31 1.07 -0.12; Ta -1.58 -1.20 -1.64; Ta -2.11 -0.47 1.43; Ta 1.92 -1.77 -0.01; Ta -1.75 1.94 -0.63; Ta 0.71 -0.50 2.57; Ta 0.01 2.24 1.70; N -1.20 0.83 -2.43; Ta 1.05 0.16 -2.80; N 2.06 1.21 2.02; N -2.09 -2.31 0.34; N 1.78 1.90 -2.05; N 1.22 3.11 0.31; Ta -0.34 -3.23 1.26"}, "host_atoms_displaced_over_1_Å_at_the_start": {}, "rise_in_the_cell's_pressure_on_insertion_GPa": 2.57, "estimated_change_at_a_relaxed_volume_eV": {"solution_energy": -0.13, "barrier": -0.2}, "at_the_top": {"neighbours": {"N": {"count": 2, "shortest_Å": 2.42, "mean_Å": 2.43}, "Ta": {"count": 9, "shortest_Å": 2.64, "mean_Å": 2.86}}, "charge_e": -0.71, "volume_Å³": 17.9, "moment_μB": 0.0, "atoms_near": "N -0.50 -2.09 1.11; N -2.13 -0.65 -1.01; Ta 1.43 0.86 2.05; Ta -2.23 1.45 0.08; Ta 2.48 0.66 -0.83; Ta -0.92 0.02 -2.54; Ta 1.71 -1.79 1.30; Ta 0.31 2.58 -1.32; Ta -0.91 -0.79 2.66; N 1.15 1.06 -2.50; Ta -0.14 -3.11 -0.58; Ta -2.71 -1.68 0.69; N 3.11 -0.07 1.17; N -2.73 0.23 1.91"}, "moving_most_across_the_top": "N, 4.9 Å from the guest", "at_the_end": {"neighbours": {"N": {"count": 2, "shortest_Å": 2.38, "mean_Å": 2.43}, "Ta": {"count": 12, "shortest_Å": 2.63, "mean_Å": 3.03}}, "charge_e": -0.51, "volume_Å³": 16.6, "moment_μB": 0.0}, "jump_Å": 3.82, "neighbours_left_behind": 5, "other_atoms_that_moved_over_1_Å": ["N 1.9", "Ta 1.8", "N 1.7", "N 1.4", "N 1.2"], "band": [[0.0, 0.0], [0.4, 0.44], [0.8, 0.71], [0.9, 0.2], [1.3, 0.28], [1.7, 0.51], [2.2, 1.18], [2.7, 1.87], [3.0, 1.98], [3.2, 1.53], [3.8, 1.33]], "other_bands'_tops_eV": ["2.02", "2.02", "2.18 (unfinished)"], "moved_with_spin": false, "rise_in_the_cell's_pressure_from_start_to_top_GPa": 1.51}}, {"cell": 2, "took_the_site_of_a_host_atom": "N", "doubts": ["Some of these results are doubtful; see the notes after them."], "solution_energy_eV": {"r²SCAN": 1.49, "PBEsol": 1.18, "RPBE": 1.31}, "barrier_eV": {"r²SCAN": 1.54, "PBEsol": 1.5, "RPBE": 1.48}, "top_over_the_element_eV": {"r²SCAN": 3.03, "PBEsol": 2.67, "RPBE": 2.79}, "end_over_start_eV": {"r²SCAN": 0.62, "PBEsol": 0.71, "RPBE": 0.8}, "log10_of_the_hop's_rate_per_s": {"100 °C": {"r²SCAN": -8.0, "PBEsol": -7.3, "RPBE": -7.1, "spread": 0.9}, "400 °C": {"r²SCAN": 1.6, "PBEsol": 2.0, "RPBE": 2.1, "spread": 0.5}}, "in_r²SCAN": {"start's_distance_from_the_void_Å": 1.7, "at_the_start": {"neighbours": {"N": {"count": 1, "shortest_Å": 2.6, "mean_Å": 2.6}, "Ta": {"count": 7, "shortest_Å": 2.73, "mean_Å": 2.84}}, "charge_e": -0.46, "volume_Å³": 18.3, "moment_μB": 0.0, "atoms_near": "N -1.09 -0.50 2.30; Ta -0.35 0.06 -2.70; Ta 0.98 -0.65 2.54; N -2.40 1.32 -0.59; Ta 1.77 1.80 -1.21; Ta -1.22 -2.30 1.06; Ta 2.77 -0.55 -0.15; N -2.56 -1.25 -0.05; Ta -1.18 2.58 0.44; N 2.55 1.36 0.64; N -0.05 1.99 -2.25; Ta -2.77 0.35 1.32; N -0.33 -2.94 -0.88; N 2.16 -1.93 -1.61; N 0.81 3.44 0.10"}, "host_atoms_displaced_over_1_Å_at_the_start": {"N": 2}, "rise_in_the_cell's_pressure_on_insertion_GPa": 3.43, "estimated_change_at_a_relaxed_volume_eV": {"solution_energy": -0.23, "barrier": -0.02}, "at_the_top": {"neighbours": {"Ta": {"count": 8, "shortest_Å": 2.59, "mean_Å": 2.92}}, "charge_e": -0.69, "volume_Å³": 19.7, "moment_μB": 0.0, "atoms_near": "Ta -0.05 0.22 -2.58; N -0.79 -0.36 2.51; Ta -0.76 -2.20 1.44; Ta 1.40 -0.15 2.46; Ta -2.36 0.67 1.49; N -0.06 -2.84 -0.52; Ta -0.52 2.73 0.87; Ta 2.12 1.90 -0.88; N 0.35 2.16 -2.01; Ta 3.08 -0.45 0.07; N 2.76 1.32 1.10; N -2.34 2.31 0.13; N 2.39 -1.83 -1.34; Ta -2.06 -2.39 -1.07; N -1.11 -1.71 -2.84"}, "moving_most_across_the_top": "N, 3.3 Å from the guest", "at_the_end": {"neighbours": {"N": {"count": 1, "shortest_Å": 2.5, "mean_Å": 2.5}, "Ta": {"count": 8, "shortest_Å": 2.56, "mean_Å": 2.81}}, "charge_e": -0.94, "volume_Å³": 20.2, "moment_μB": 0.0}, "jump_Å": 2.3, "neighbours_left_behind": 4, "other_atoms_that_moved_over_1_Å": ["N 2.1", "N 1.7", "Ta 1.1", "N 1.0"], "band": [[0.0, 0.0], [0.1, 0.4], [0.2, 0.34], [0.4, 0.43], [0.5, 1.52], [0.5, 0.74], [0.5, 0.67], [0.2, 0.51], [0.5, 0.7], [1.3, 1.0], [2.3, 0.73]], "band's_warnings": ["neb_end_point"], "other_bands'_tops_eV": ["3.37 (unfinished)"], "moved_with_spin": false, "rise_in_the_cell's_pressure_from_start_to_top_GPa": 0.15}, "notes_on_the_results": {"doubts": ["The motion across the top is chiefly that of other atoms, so the barrier of the hopping atom's own step may differ."]}}, {"cell": 3, "solution_energy_eV": {"r²SCAN": 0.59, "PBEsol": 0.28, "RPBE": 0.64}, "barrier_eV": {"r²SCAN": 1.97, "PBEsol": 2.02, "RPBE": 1.88}, "top_over_the_element_eV": {"r²SCAN": 2.56, "PBEsol": 2.3, "RPBE": 2.52}, "end_over_start_eV": {"r²SCAN": 1.82, "PBEsol": 1.86, "RPBE": 1.74}, "log10_of_the_hop's_rate_per_s": {"100 °C": {"r²SCAN": -13.7, "PBEsol": -14.4, "RPBE": -12.5, "spread": 1.9}, "400 °C": {"r²SCAN": -1.6, "PBEsol": -2.0, "RPBE": -0.9, "spread": 1.1}}, "host_settled_in_another_run_by_eV": {"r²SCAN": 0.78}, "in_r²SCAN": {"start's_distance_from_the_void_Å": 0.3, "at_the_start": {"neighbours": {"N": {"count": 2, "shortest_Å": 2.52, "mean_Å": 2.53}, "Ta": {"count": 10, "shortest_Å": 2.71, "mean_Å": 2.98}}, "charge_e": -0.71, "volume_Å³": 18.7, "moment_μB": 0.0, "atoms_near": "N 1.91 -1.15 1.18; N 1.84 1.39 -1.09; Ta -1.30 2.12 1.09; Ta -0.44 -2.52 -1.07; Ta -2.09 -1.41 1.19; Ta -1.60 -0.14 -2.33; Ta 2.86 0.38 0.29; Ta 0.72 -0.15 2.88; Ta 1.51 -0.26 -2.59; Ta 0.24 2.25 -1.99; N -2.77 0.64 1.47; Ta 0.53 -2.60 1.79; Ta 2.56 -2.44 -0.42; N 1.39 -2.47 -2.17"}, "host_atoms_displaced_over_1_Å_at_the_start": {"N": 2}, "rise_in_the_cell's_pressure_on_insertion_GPa": 1.6, "estimated_change_at_a_relaxed_volume_eV": {"solution_energy": -0.11, "barrier": -0.08}, "at_the_top": {"neighbours": {"N": {"count": 1, "shortest_Å": 2.45, "mean_Å": 2.45}, "Ta": {"count": 8, "shortest_Å": 2.47, "mean_Å": 2.96}}, "charge_e": -0.6, "volume_Å³": 19.7, "moment_μB": 0.0, "atoms_near": "N 1.34 0.20 -2.04; Ta -2.28 0.93 -0.04; Ta 0.29 -1.45 2.14; N 1.39 -2.31 0.20; Ta 2.46 -0.85 -0.72; Ta 1.55 2.13 -0.93; Ta -0.24 1.13 -2.96; Ta 2.09 1.06 2.21; Ta -0.62 1.02 3.02; N 3.17 0.82 0.39; N -1.88 2.10 1.79; N -3.37 -0.66 0.53; Ta -0.12 3.30 1.16; N 2.41 -0.97 2.38"}, "moving_most_across_the_top": "the guest", "at_the_end": {"neighbours": {"Ta": {"count": 8, "shortest_Å": 2.48, "mean_Å": 2.82}}, "charge_e": -0.9, "volume_Å³": 19.8, "moment_μB": 0.0}, "jump_Å": 2.22, "neighbours_left_behind": 8, "other_atoms_that_moved_over_1_Å": [], "band": [[0.0, 0.0], [0.2, 0.22], [0.7, 1.02], [1.2, 1.79], [1.6, 1.99], [1.9, 1.94], [2.2, 1.86]], "other_bands'_tops_eV": ["2.52", "4.26 (unfinished)", "4.43 (unfinished)", "5.94 (unfinished)"], "moved_with_spin": false, "rise_in_the_cell's_pressure_from_start_to_top_GPa": 0.69}}, {"cell": 3, "took_the_site_of_a_host_atom": "N", "doubts": ["Some of these results are doubtful; see the notes after them."], "solution_energy_eV": {"r²SCAN": 1.28, "PBEsol": 0.69, "RPBE": 1.15}, "barrier_eV": {"r²SCAN": 2.34, "PBEsol": 2.92, "RPBE": 2.15}, "top_over_the_element_eV": {"r²SCAN": 3.61, "PBEsol": 3.61, "RPBE": 3.3}, "end_over_start_eV": {"r²SCAN": 1.44, "PBEsol": 1.65, "RPBE": 1.36}, "log10_of_the_hop's_rate_per_s": {"100 °C": {"r²SCAN": -18.7, "PBEsol": -26.5, "RPBE": -16.2, "spread": 10.3}, "400 °C": {"r²SCAN": -4.3, "PBEsol": -8.7, "RPBE": -3.0, "spread": 5.7}}, "in_r²SCAN": {"start's_distance_from_the_void_Å": 2.5, "at_the_start": {"neighbours": {"Ta": {"count": 8, "shortest_Å": 2.59, "mean_Å": 2.79}}, "charge_e": -1.02, "volume_Å³": 19.8, "moment_μB": 0.0, "atoms_near": "Ta 2.57 -0.25 0.17; Ta -2.06 1.53 0.50; Ta -2.01 -1.29 -1.11; Ta 0.01 -1.74 2.16; Ta 1.58 2.24 -0.47; Ta 0.76 -2.59 -0.84; Ta 1.02 1.14 2.47; N -2.37 0.85 -1.47; Ta 1.63 0.38 -2.72; N 1.86 -0.81 2.48; N 2.45 -1.30 -1.68; N -0.97 2.19 2.33; N -1.25 -3.15 -0.34; N -1.32 3.22 -0.40; N 0.92 2.47 -2.38"}, "host_atoms_displaced_over_1_Å_at_the_start": {"N": 2, "Ta": 2}, "rise_in_the_cell's_pressure_on_insertion_GPa": 2.21, "estimated_change_at_a_relaxed_volume_eV": {"solution_energy": -0.1, "barrier": -0.27}, "at_the_top": {"neighbours": {"N": {"count": 2, "shortest_Å": 2.22, "mean_Å": 2.35}, "Ta": {"count": 10, "shortest_Å": 2.84, "mean_Å": 3.13}}, "charge_e": -0.21, "volume_Å³": 18.4, "moment_μB": 0.0, "atoms_near": "N -1.13 0.50 -1.85; N 1.89 -1.51 0.52; Ta 1.71 -0.29 2.25; Ta -2.38 -1.36 0.84; N 0.71 2.74 -0.54; Ta 1.12 2.27 1.43; Ta -1.56 1.13 2.21; Ta 0.30 -2.77 1.09; Ta -0.94 -2.42 -1.61; Ta -0.54 2.37 -2.11; N -3.18 0.60 1.01; Ta -3.07 0.39 -1.52; Ta 2.52 1.76 -1.69; Ta 3.52 -0.50 -0.23"}, "moving_most_across_the_top": "Ta, 3.5 Å from the guest", "at_the_end": {"neighbours": {"N": {"count": 2, "shortest_Å": 2.26, "mean_Å": 2.35}, "Ta": {"count": 11, "shortest_Å": 2.82, "mean_Å": 3.17}}, "charge_e": -0.13, "volume_Å³": 18.3, "moment_μB": 0.0}, "jump_Å": 3.81, "neighbours_left_behind": 5, "other_atoms_that_moved_over_1_Å": ["Ta 3.3"], "band": [[0.0, 0.0], [0.3, 0.22], [0.8, 0.77], [1.3, 1.31], [1.6, 1.57], [2.0, 2.18], [2.1, 2.46], [2.0, 1.52], [3.1, 1.8], [3.8, 1.55], [3.8, 1.59]], "band's_warnings": ["neb_end_point"], "moved_with_spin": false, "rise_in_the_cell's_pressure_from_start_to_top_GPa": 2.05}, "notes_on_the_results": {"doubts": ["The motion across the top is chiefly that of other atoms, so the barrier of the hopping atom's own step may differ."]}}], "run_times": ["a search for paths on the learned potential PET-MAD-S 1.6 (109 atoms): 3,994 s on 16 vCPUs (AMD EPYC).", "r²SCAN relaxations and elastic bands in our DFT code, for a guest in a void, 12 runs (109 atoms): 29 to 174 s each on one H200.", "searches for saddles and their ends with a learned potential, and not DFT, 7 runs (109 atoms): 27 to 85 s each on one shared H100.", "r²SCAN relaxations and elastic bands in our DFT code, for a guest in a void, 4 runs (109 atoms): 32 to 81 s each on one H100.", "searches for lower electronic states, and single points in r²SCAN, PBEsol and RPBE, in our DFT code, 3 runs (108 to 109 atoms): 56 to 144 s each on one H100.", "a search for paths on the learned potential PET-MAD-S 1.6, 2 runs (109 atoms): 1,689 to 2,847 s each on 4 vCPUs (AMD EPYC, Intel Xeon).", "searches for lower electronic states, and single points in r²SCAN, PBEsol and RPBE, in our DFT code, 6 runs (108 to 109 atoms): 59 to 147 s each on one H200.", "r²SCAN relaxation of an element's crystal in our DFT code (1 atoms): 8 s on 8 vCPUs (AMD EPYC).", "PBEsol relaxation of an element's crystal in our DFT code (1 atoms): 6 s on 8 vCPUs (AMD EPYC).", "RPBE relaxation of an element's crystal in our DFT code (1 atoms): 7 s on 8 vCPUs (AMD EPYC)."]}